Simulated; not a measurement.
{"series": "Quadrupole couplings: single H atoms in oxygen vacancies in amorphous In–Zn oxide (In:Zn = 1:3)", "what_changes": "the site", "about": "These values are gathered from the members' own records, and the series may have further members that aren't given here. A pair of members is compared in the methods that have both. The methods disagree on it if two put it in opposite orders, each by more than any stated margin, and it's otherwise too close to tell if one is within that margin. Signs are counted likewise. A percentage is null where the mean size is within the margin. Agreement between methods doesn't show that they're right.", "quantities": [{"quantity": "the size of ²H's C_Q at an H on metal at charge −1 (with two electrons trapped on metals), in MHz", "methods_and_checks": ["Plane-wave PAW DFT in VASP 6.6.1, with the potentials In_d, Ga_d_GW, Zn, O and H, at 450 eV, in a periodic amorphous cell of about 72 metal atoms, made self-consistent at the one k-point (¼, ¼, ¼). Each run begins with a rough one in PBEsol, which in a charged cell gives a BRMIX warning, as it starts from neutral atoms. Every run is a single point at a structure that r²SCAN relaxed in our DFT code, in a cell that a learned potential had quenched. A defect's structure is a minimum from a search about one site. It needn't be the lowest there, nor its charge the stable one. The cell has one defect for about 100 O, and a uniform background cancels any charge. Its O are matched to the perfect film's by the least movement, which also names any vacant site, and a distance from the defect is from the nearest of that site and its H. r²SCAN and LAK are meta-GGAs, and HSE06 is a screened hybrid. A quadrupole coupling, as NMR sees it, is C_Q = eQV_zz/h, where V_zz is the largest principal value in size of the electric field gradient at the nucleus, with the atoms at rest and no spin. η is that tensor's asymmetry, from 0 to 1, and near 1 the sign of C_Q means little. Q is 2.85783 for ²H, −25.58 for ¹⁷O, 772 for ¹¹⁵In, 107 for ⁷¹Ga and 122 for ⁶⁷Zn, in mb (Pyykkö, Mol. Phys. 116, 1328, 2018), the last good to 8%. The cores are frozen, so their polarisation is left out. The atoms described are any H, any hydroxyl's O, the nearest metal to any H on metal and, where electrons are trapped, the nearby metal or pair of metals whose spheres gain most s electrons in r²SCAN. Beside an H, those must also match the metals that hold the electrons in our DFT code. If that leaves no O or no metal, the most changed one is added, which is that within 4 Å whose 1s level the defect moves most, up or down. In, Ga and Zn count as bonded to O within 2.65, 2.35 and 2.5 Å, and to H within 2.45, 2.2 and 2.25, and H to O within 1.3. Against PySCF's r²SCAN with all electrons in 11 small molecules, the gradients at In, Ga and Zn were on average 10 to 12% too small with the usual potentials, and 2 to 4% with semicore ones, which free the next s and p shells. With either they were about 4% too small at O, and 3% too large at H. In four cells of amorphous InGaZnO₄, semicore potentials raised In's by 10%, Ga's by 9% and Zn's by 4%. No value here is corrected for that. In five defects' cells with the usual potentials, a cutoff of 600 eV or four k-points moved an element's in r²SCAN by under 1% on average. No larger cell was tried, and no second code has repeated a film. Against seven measured couplings of Zn, Ga and O in crystalline oxides and hydroxides, r²SCAN's median miss was 20%, which misses our bar of 15%, LAK's 20% and HSE06's 18%. r²SCAN's were 20 to 26% too small at three Ga, 43% at the one Zn, and up to 17% too large at three O. With semicore potentials, which we tried afterwards, its median miss was 18%. We found none at In or H, or in a film."], "members": [{"note": "Its form is shallow in r²SCAN, and may ionise in a larger cell. Its form lies over another that a wider search found at its site. Its form is of a sort that in HSE06 is almost never as stable as charge +1, except in Ga-rich films with no In.", "r²SCAN": 0.082, "LAK": 0.085, "HSE06": 0.084}, {"note": "Its form is shallow in r²SCAN, and may ionise in a larger cell. Its form is of a sort that in HSE06 is almost never as stable as charge +1, except in Ga-rich films with no In.", "r²SCAN": 0.057, "LAK": 0.058, "HSE06": 0.059}, {"note": "Its form is shallow in r²SCAN, and may ionise in a larger cell. Its form lies over another that a wider search found at its site. Its form is of a sort that in HSE06 is almost never as stable as charge +1, except in Ga-rich films with no In.", "LAK": 0.063, "HSE06": 0.063}, {"note": "Its form is shallow in r²SCAN, and may ionise in a larger cell. Its form lies over another that a wider search found at its site. Its form is of a sort that in HSE06 is almost never as stable as charge +1, except in Ga-rich films with no In.", "r²SCAN": 0.076, "LAK": 0.078, "HSE06": 0.078}, {"note": "Its form is shallow in r²SCAN, and may ionise in a larger cell. Its form lies over another that a wider search found at its site. Its form is of a sort that in HSE06 is almost never as stable as charge +1, except in Ga-rich films with no In.", "r²SCAN": 0.092, "LAK": 0.095, "HSE06": 0.095}, {"note": "Its form lies over another that a wider search found at its site. Its form is of a sort that in HSE06 is almost never as stable as charge +1, except in Ga-rich films with no In.", "r²SCAN": 0.078, "LAK": 0.081, "HSE06": 0.082}, {"note": "Its form is shallow in r²SCAN, and may ionise in a larger cell. Its form is of a sort that in HSE06 is almost never as stable as charge +1, except in Ga-rich films with no In.", "r²SCAN": 0.082, "LAK": 0.084, "HSE06": 0.085}, {"note": "Its form is shallow in r²SCAN, and may ionise in a larger cell. Its form lies over another that a wider search found at its site. Its form is of a sort that in HSE06 is almost never as stable as charge +1, except in Ga-rich films with no In.", "r²SCAN": 0.065, "LAK": 0.067, "HSE06": 0.066}, {"note": "Its form is shallow in r²SCAN, and may ionise in a larger cell. Its form is of a sort that in HSE06 is almost never as stable as charge +1, except in Ga-rich films with no In.", "r²SCAN": 0.053, "LAK": 0.055, "HSE06": 0.055}, {"note": "Its form is shallow in r²SCAN, and may ionise in a larger cell. Its form lies over another that a wider search found at its site. Its form is of a sort that in HSE06 is almost never as stable as charge +1, except in Ga-rich films with no In.", "r²SCAN": 0.059, "LAK": 0.06}, {"note": "Its form is shallow in r²SCAN, and may ionise in a larger cell. Its form is of a sort that in HSE06 is almost never as stable as charge +1, except in Ga-rich films with no In. Its form relaxes to another structure in HSE06.", "r²SCAN": 0.048, "LAK": 0.049, "HSE06": 0.05}, {"note": "Its form is shallow in r²SCAN, and may ionise in a larger cell. Its form lies over another that a wider search found at its site. Its form is of a sort that in HSE06 is almost never as stable as charge +1, except in Ga-rich films with no In.", "r²SCAN": 0.066, "LAK": 0.068, "HSE06": 0.066}, {"note": "Its form is shallow in r²SCAN, and may ionise in a larger cell. Its form lies over another that a wider search found at its site. Its form is of a sort that in HSE06 is almost never as stable as charge +1, except in Ga-rich films with no In.", "r²SCAN": 0.088, "LAK": 0.09, "HSE06": 0.092}, {"note": "Its form is shallow in r²SCAN, and may ionise in a larger cell. Its form leaves a lasting rearrangement of the film. Its form lies over another that a wider search found at its site. Its form is of a sort that in HSE06 is almost never as stable as charge +1, except in Ga-rich films with no In.", "r²SCAN": 0.041, "HSE06": 0.043}, {"note": "Its form is shallow in r²SCAN, and may ionise in a larger cell. Its form lies over another that a wider search found at its site. Its form is of a sort that in HSE06 is almost never as stable as charge +1, except in Ga-rich films with no In.", "LAK": 0.062, "HSE06": 0.065}, {"note": "Its form is shallow in r²SCAN, and may ionise in a larger cell. Its form lies over another that a wider search found at its site. Its form is of a sort that in HSE06 is almost never as stable as charge +1, except in Ga-rich films with no In.", "r²SCAN": 0.067, "LAK": 0.069, "HSE06": 0.07}, {"note": "Its form is shallow in r²SCAN, and may ionise in a larger cell. Its form leaves a lasting rearrangement of the film. Its form is of a sort that in HSE06 is almost never as stable as charge +1, except in Ga-rich films with no In.", "LAK": 0.066, "HSE06": 0.066}, {"note": "Its form is shallow in r²SCAN, and may ionise in a larger cell. Its form lies over another that a wider search found at its site. Its form is of a sort that in HSE06 is almost never as stable as charge +1, except in Ga-rich films with no In.", "r²SCAN": 0.058, "LAK": 0.06, "HSE06": 0.059}, {"note": "Its form is shallow in r²SCAN, and may ionise in a larger cell. Its form leaves a lasting rearrangement of the film. Its form lies over another that a wider search found at its site. Its form is of a sort that in HSE06 is almost never as stable as charge +1, except in Ga-rich films with no In.", "r²SCAN": 0.062, "LAK": 0.065, "HSE06": 0.062}, {"note": "Its form is shallow in r²SCAN, and may ionise in a larger cell. Its form lies over another that a wider search found at its site. Its form is of a sort that in HSE06 is almost never as stable as charge +1, except in Ga-rich films with no In.", "r²SCAN": 0.056, "LAK": 0.057, "HSE06": 0.058}, {"note": "Its form is shallow in r²SCAN, and may ionise in a larger cell. Its form is of a sort that in HSE06 is almost never as stable as charge +1, except in Ga-rich films with no In.", "r²SCAN": 0.073, "LAK": 0.075, "HSE06": 0.076}, {"note": "Its form is shallow in r²SCAN, and may ionise in a larger cell. Its form lies over another that a wider search found at its site. Its form is of a sort that in HSE06 is almost never as stable as charge +1, except in Ga-rich films with no In.", "r²SCAN": 0.051, "LAK": 0.053, "HSE06": 0.052}, {"note": "Its form is shallow in r²SCAN, and may ionise in a larger cell. Its form is of a sort that in HSE06 is almost never as stable as charge +1, except in Ga-rich films with no In.", "r²SCAN": 0.052, "LAK": 0.054, "HSE06": 0.055}, {"note": "Its form is shallow in r²SCAN, and may ionise in a larger cell. Its form is of a sort that in HSE06 is almost never as stable as charge +1, except in Ga-rich films with no In.", "LAK": 0.067, "HSE06": 0.065}, {"note": "Its form is shallow in r²SCAN, and may ionise in a larger cell. Its form is of a sort that in HSE06 is almost never as stable as charge +1, except in Ga-rich films with no In.", "LAK": 0.066, "HSE06": 0.066}, {"note": "Its form is shallow in r²SCAN, and may ionise in a larger cell. Its form is of a sort that in HSE06 is almost never as stable as charge +1, except in Ga-rich films with no In.", "r²SCAN": 0.031, "LAK": 0.032, "HSE06": 0.032}, {"note": "Its form is shallow in r²SCAN, and may ionise in a larger cell. Its form is of a sort that in HSE06 is almost never as stable as charge +1, except in Ga-rich films with no In.", "r²SCAN": 0.054, "LAK": 0.055, "HSE06": 0.055}]}, {"quantity": "the size of ²H's C_Q at an H on metal at charge +1, in MHz", "methods_and_checks": ["Plane-wave PAW DFT in VASP 6.6.1, with the potentials In_d, Ga_d_GW, Zn, O and H, at 450 eV, in a periodic amorphous cell of about 72 metal atoms, made self-consistent at the one k-point (¼, ¼, ¼). Each run begins with a rough one in PBEsol, which in a charged cell gives a BRMIX warning, as it starts from neutral atoms. Every run is a single point at a structure that r²SCAN relaxed in our DFT code, in a cell that a learned potential had quenched. A defect's structure is a minimum from a search about one site. It needn't be the lowest there, nor its charge the stable one. The cell has one defect for about 100 O, and a uniform background cancels any charge. Its O are matched to the perfect film's by the least movement, which also names any vacant site, and a distance from the defect is from the nearest of that site and its H. r²SCAN and LAK are meta-GGAs, and HSE06 is a screened hybrid. A quadrupole coupling, as NMR sees it, is C_Q = eQV_zz/h, where V_zz is the largest principal value in size of the electric field gradient at the nucleus, with the atoms at rest and no spin. η is that tensor's asymmetry, from 0 to 1, and near 1 the sign of C_Q means little. Q is 2.85783 for ²H, −25.58 for ¹⁷O, 772 for ¹¹⁵In, 107 for ⁷¹Ga and 122 for ⁶⁷Zn, in mb (Pyykkö, Mol. Phys. 116, 1328, 2018), the last good to 8%. The cores are frozen, so their polarisation is left out. The atoms described are any H, any hydroxyl's O, the nearest metal to any H on metal and, where electrons are trapped, the nearby metal or pair of metals whose spheres gain most s electrons in r²SCAN. Beside an H, those must also match the metals that hold the electrons in our DFT code. If that leaves no O or no metal, the most changed one is added, which is that within 4 Å whose 1s level the defect moves most, up or down. In, Ga and Zn count as bonded to O within 2.65, 2.35 and 2.5 Å, and to H within 2.45, 2.2 and 2.25, and H to O within 1.3. Against PySCF's r²SCAN with all electrons in 11 small molecules, the gradients at In, Ga and Zn were on average 10 to 12% too small with the usual potentials, and 2 to 4% with semicore ones, which free the next s and p shells. With either they were about 4% too small at O, and 3% too large at H. In four cells of amorphous InGaZnO₄, semicore potentials raised In's by 10%, Ga's by 9% and Zn's by 4%. No value here is corrected for that. In five defects' cells with the usual potentials, a cutoff of 600 eV or four k-points moved an element's in r²SCAN by under 1% on average. No larger cell was tried, and no second code has repeated a film. Against seven measured couplings of Zn, Ga and O in crystalline oxides and hydroxides, r²SCAN's median miss was 20%, which misses our bar of 15%, LAK's 20% and HSE06's 18%. r²SCAN's were 20 to 26% too small at three Ga, 43% at the one Zn, and up to 17% too large at three O. With semicore potentials, which we tried afterwards, its median miss was 18%. We found none at In or H, or in a film."], "members": [{"r²SCAN": 0.045, "LAK": 0.047, "HSE06": 0.047}, {"r²SCAN": 0.09, "LAK": 0.092, "HSE06": 0.093}, {"note": "Its form leaves a lasting rearrangement of the film.", "r²SCAN": 0.075, "LAK": 0.078, "HSE06": 0.078}, {"r²SCAN": 0.068, "LAK": 0.07, "HSE06": 0.071}, {"note": "Its form leaves a lasting rearrangement of the film.", "r²SCAN": 0.057, "LAK": 0.059, "HSE06": 0.06}, {"r²SCAN": 0.036, "LAK": 0.036, "HSE06": 0.037}, {"note": "Its form relaxes to another structure in HSE06.", "r²SCAN": 0.053, "LAK": 0.054, "HSE06": 0.054}, {"r²SCAN": 0.045, "LAK": 0.046, "HSE06": 0.046}, {"r²SCAN": 0.049, "LAK": 0.05, "HSE06": 0.05}, {"note": "Its form lies over another that a wider search found at its site.", "r²SCAN": 0.04}, {"note": "Its form leaves a lasting rearrangement of the film.", "r²SCAN": 0.046, "LAK": 0.048, "HSE06": 0.047}, {"r²SCAN": 0.059, "LAK": 0.06, "HSE06": 0.06}, {"r²SCAN": 0.043, "LAK": 0.044, "HSE06": 0.044}, {"r²SCAN": 0.028, "LAK": 0.029, "HSE06": 0.03}, {"r²SCAN": 0.032, "LAK": 0.033, "HSE06": 0.034}, {"r²SCAN": 0.04, "LAK": 0.041}, {"r²SCAN": 0.041, "HSE06": 0.043}, {"r²SCAN": 0.03, "LAK": 0.03, "HSE06": 0.03}, {"r²SCAN": 0.04, "LAK": 0.041, "HSE06": 0.041}, {"r²SCAN": 0.055, "LAK": 0.057, "HSE06": 0.057}]}, {"quantity": "the size of ¹¹⁵In's C_Q at a metal with a share of the trapped electrons at charge −1 (with two electrons trapped on metals), in MHz", "methods_and_checks": ["Plane-wave PAW DFT in VASP 6.6.1, with the potentials In_d, Ga_d_GW, Zn, O and H, at 450 eV, in a periodic amorphous cell of about 72 metal atoms, made self-consistent at the one k-point (¼, ¼, ¼). Each run begins with a rough one in PBEsol, which in a charged cell gives a BRMIX warning, as it starts from neutral atoms. Every run is a single point at a structure that r²SCAN relaxed in our DFT code, in a cell that a learned potential had quenched. A defect's structure is a minimum from a search about one site. It needn't be the lowest there, nor its charge the stable one. The cell has one defect for about 100 O, and a uniform background cancels any charge. Its O are matched to the perfect film's by the least movement, which also names any vacant site, and a distance from the defect is from the nearest of that site and its H. r²SCAN and LAK are meta-GGAs, and HSE06 is a screened hybrid. A quadrupole coupling, as NMR sees it, is C_Q = eQV_zz/h, where V_zz is the largest principal value in size of the electric field gradient at the nucleus, with the atoms at rest and no spin. η is that tensor's asymmetry, from 0 to 1, and near 1 the sign of C_Q means little. Q is 2.85783 for ²H, −25.58 for ¹⁷O, 772 for ¹¹⁵In, 107 for ⁷¹Ga and 122 for ⁶⁷Zn, in mb (Pyykkö, Mol. Phys. 116, 1328, 2018), the last good to 8%. The cores are frozen, so their polarisation is left out. The atoms described are any H, any hydroxyl's O, the nearest metal to any H on metal and, where electrons are trapped, the nearby metal or pair of metals whose spheres gain most s electrons in r²SCAN. Beside an H, those must also match the metals that hold the electrons in our DFT code. If that leaves no O or no metal, the most changed one is added, which is that within 4 Å whose 1s level the defect moves most, up or down. In, Ga and Zn count as bonded to O within 2.65, 2.35 and 2.5 Å, and to H within 2.45, 2.2 and 2.25, and H to O within 1.3. Against PySCF's r²SCAN with all electrons in 11 small molecules, the gradients at In, Ga and Zn were on average 10 to 12% too small with the usual potentials, and 2 to 4% with semicore ones, which free the next s and p shells. With either they were about 4% too small at O, and 3% too large at H. In four cells of amorphous InGaZnO₄, semicore potentials raised In's by 10%, Ga's by 9% and Zn's by 4%. No value here is corrected for that. In five defects' cells with the usual potentials, a cutoff of 600 eV or four k-points moved an element's in r²SCAN by under 1% on average. No larger cell was tried, and no second code has repeated a film. Against seven measured couplings of Zn, Ga and O in crystalline oxides and hydroxides, r²SCAN's median miss was 20%, which misses our bar of 15%, LAK's 20% and HSE06's 18%. r²SCAN's were 20 to 26% too small at three Ga, 43% at the one Zn, and up to 17% too large at three O. With semicore potentials, which we tried afterwards, its median miss was 18%. We found none at In or H, or in a film."], "members": [{"member": "cell 1, site 129, In 13 (4 O)", "note": "Its form is shallow in r²SCAN, and may ionise in a larger cell. Its form lies over another that a wider search found at its site. Its form is of a sort that in HSE06 is almost never as stable as charge +1, except in Ga-rich films with no In.", "r²SCAN": 203.0, "LAK": 218.0, "HSE06": 219.0}, {"member": "cell 1, site 89, In 9 (4 O)", "note": "Its form is shallow in r²SCAN, and may ionise in a larger cell. Its form is of a sort that in HSE06 is almost never as stable as charge +1, except in Ga-rich films with no In.", "r²SCAN": 201.0, "LAK": 212.0, "HSE06": 213.0}, {"member": "cell 1, site 94, In 11 (4 O and 1 H)", "note": "Its form is shallow in r²SCAN, and may ionise in a larger cell. Its form lies over another that a wider search found at its site. Its form is of a sort that in HSE06 is almost never as stable as charge +1, except in Ga-rich films with no In.", "r²SCAN": 232.0, "LAK": 239.0, "HSE06": 251.0}, {"member": "cell 1, site 94, In 7 (4 O)", "note": "Its form is shallow in r²SCAN, and may ionise in a larger cell. Its form lies over another that a wider search found at its site. Its form is of a sort that in HSE06 is almost never as stable as charge +1, except in Ga-rich films with no In.", "r²SCAN": 166.0, "LAK": 178.0, "HSE06": 180.0}, {"member": "cell 2, site 130, In 13 (4 O and 1 H)", "note": "Its form is shallow in r²SCAN, and may ionise in a larger cell. Its form lies over another that a wider search found at its site. Its form is of a sort that in HSE06 is almost never as stable as charge +1, except in Ga-rich films with no In.", "r²SCAN": 279.0, "LAK": 295.0, "HSE06": 302.0}, {"member": "cell 2, site 141, from a later search, In 6 (5 O)", "note": "Its form is shallow in r²SCAN, and may ionise in a larger cell. Its form is of a sort that in HSE06 is almost never as stable as charge +1, except in Ga-rich films with no In.", "r²SCAN": 241.0, "LAK": 259.0, "HSE06": 268.0}, {"member": "cell 3, site 128, In 5 (4 O)", "note": "Its form is shallow in r²SCAN, and may ionise in a larger cell. Its form lies over another that a wider search found at its site. Its form is of a sort that in HSE06 is almost never as stable as charge +1, except in Ga-rich films with no In.", "r²SCAN": 161.0, "LAK": 169.0, "HSE06": 180.0}, {"member": "cell 3, site 128, from a later search, In 5 (3 O and 1 H)", "note": "Its form is shallow in r²SCAN, and may ionise in a larger cell. Its form is of a sort that in HSE06 is almost never as stable as charge +1, except in Ga-rich films with no In.", "r²SCAN": 73.0, "LAK": 79.0, "HSE06": 83.0}, {"note": "Its form is shallow in r²SCAN, and may ionise in a larger cell. Its form is of a sort that in HSE06 is almost never as stable as charge +1, except in Ga-rich films with no In. Its form relaxes to another structure in HSE06.", "r²SCAN": 231.0, "LAK": 245.0, "HSE06": 255.0}, {"member": "cell 3, site 77, In 9 (5 O)", "note": "Its form is shallow in r²SCAN, and may ionise in a larger cell. Its form lies over another that a wider search found at its site. Its form is of a sort that in HSE06 is almost never as stable as charge +1, except in Ga-rich films with no In.", "r²SCAN": 165.0, "LAK": 169.0, "HSE06": 176.0}, {"member": "cell 3, site 77, from a later search, In 4 (4 O)", "note": "Its form is shallow in r²SCAN, and may ionise in a larger cell. Its form lies over another that a wider search found at its site. Its form is of a sort that in HSE06 is almost never as stable as charge +1, except in Ga-rich films with no In.", "r²SCAN": 175.0, "LAK": 177.0, "HSE06": 185.0}, {"member": "cell 4, site 100, In 17 (4 O)", "note": "Its form is shallow in r²SCAN, and may ionise in a larger cell. Its form leaves a lasting rearrangement of the film. Its form lies over another that a wider search found at its site. Its form is of a sort that in HSE06 is almost never as stable as charge +1, except in Ga-rich films with no In.", "r²SCAN": 250.0, "LAK": 268.0, "HSE06": 275.0}, {"member": "cell 4, site 100, from a later search, In 10 (4 O)", "note": "Its form is shallow in r²SCAN, and may ionise in a larger cell. Its form lies over another that a wider search found at its site. Its form is of a sort that in HSE06 is almost never as stable as charge +1, except in Ga-rich films with no In.", "r²SCAN": 247.0, "LAK": 259.0, "HSE06": 268.0}, {"note": "Its form is shallow in r²SCAN, and may ionise in a larger cell. Its form lies over another that a wider search found at its site. Its form is of a sort that in HSE06 is almost never as stable as charge +1, except in Ga-rich films with no In.", "r²SCAN": 269.0, "LAK": 285.0, "HSE06": 293.0}, {"member": "cell 5, site 112, In 4 (4 O)", "note": "Its form is shallow in r²SCAN, and may ionise in a larger cell. Its form lies over another that a wider search found at its site. Its form is of a sort that in HSE06 is almost never as stable as charge +1, except in Ga-rich films with no In.", "r²SCAN": 239.0, "LAK": 254.0, "HSE06": 262.0}, {"member": "cell 5, site 138, In 10 (3 O)", "note": "Its form is shallow in r²SCAN, and may ionise in a larger cell. Its form leaves a lasting rearrangement of the film. Its form lies over another that a wider search found at its site. Its form is of a sort that in HSE06 is almost never as stable as charge +1, except in Ga-rich films with no In.", "r²SCAN": 428.0, "LAK": 441.0, "HSE06": 455.0}, {"member": "cell 5, site 138, from a later search, In 1 (3 O and 1 H)", "note": "Its form is shallow in r²SCAN, and may ionise in a larger cell. Its form lies over another that a wider search found at its site. Its form is of a sort that in HSE06 is almost never as stable as charge +1, except in Ga-rich films with no In.", "r²SCAN": 274.0, "LAK": 290.0, "HSE06": 300.0}, {"member": "cell 5, site 138, from a later search, In 10 (4 O)", "note": "Its form is shallow in r²SCAN, and may ionise in a larger cell. Its form lies over another that a wider search found at its site. Its form is of a sort that in HSE06 is almost never as stable as charge +1, except in Ga-rich films with no In.", "r²SCAN": 221.0, "LAK": 222.0, "HSE06": 233.0}, {"member": "cell 5, site 72, In 3 (3 O)", "note": "Its form is shallow in r²SCAN, and may ionise in a larger cell. Its form is of a sort that in HSE06 is almost never as stable as charge +1, except in Ga-rich films with no In.", "r²SCAN": 370.0, "LAK": 385.0, "HSE06": 393.0}, {"member": "cell 6, site 74, In 12 (3 O)", "note": "Its form is shallow in r²SCAN, and may ionise in a larger cell. Its form is of a sort that in HSE06 is almost never as stable as charge +1, except in Ga-rich films with no In.", "r²SCAN": 398.0, "LAK": 410.0, "HSE06": 422.0}, {"member": "cell 7, site 131, In 13 (4 O)", "note": "Its form is shallow in r²SCAN, and may ionise in a larger cell. Its form is of a sort that in HSE06 is almost never as stable as charge +1, except in Ga-rich films with no In.", "r²SCAN": 250.0, "LAK": 266.0, "HSE06": 278.0}], "agreement": {"margin": 2.0, "all methods": {"on_each_member's_sign": {"agree": 21, "disagree": 0}, "on_each_pair's_order": {"agree": 200, "disagree": 1, "too_close_to_tell": 9}}, "LAK against r²SCAN": {"on_each_member's_sign": {"agree": 21, "disagree": 0}, "on_each_pair's_order": {"agree": 202, "disagree": 0, "too_close_to_tell": 8}, "mean_difference": 11.8, "mean_absolute_difference_as_percent_of_the_mean_size": 4.9, "mean_absolute_difference_in_changes_between_members_as_percent_of_their_mean_size": 6.5}, "HSE06 against r²SCAN": {"on_each_member's_sign": {"agree": 21, "disagree": 0}, "on_each_pair's_order": {"agree": 201, "disagree": 1, "too_close_to_tell": 8}, "mean_difference": 19.9, "mean_absolute_difference_as_percent_of_the_mean_size": 8.2, "mean_absolute_difference_in_changes_between_members_as_percent_of_their_mean_size": 7.9}}}, {"quantity": "the size of ¹¹⁵In's C_Q at the nearest metal to an H on metal at charge −1 (with two electrons trapped on metals), in MHz", "methods_and_checks": ["Plane-wave PAW DFT in VASP 6.6.1, with the potentials In_d, Ga_d_GW, Zn, O and H, at 450 eV, in a periodic amorphous cell of about 72 metal atoms, made self-consistent at the one k-point (¼, ¼, ¼). Each run begins with a rough one in PBEsol, which in a charged cell gives a BRMIX warning, as it starts from neutral atoms. Every run is a single point at a structure that r²SCAN relaxed in our DFT code, in a cell that a learned potential had quenched. A defect's structure is a minimum from a search about one site. It needn't be the lowest there, nor its charge the stable one. The cell has one defect for about 100 O, and a uniform background cancels any charge. Its O are matched to the perfect film's by the least movement, which also names any vacant site, and a distance from the defect is from the nearest of that site and its H. r²SCAN and LAK are meta-GGAs, and HSE06 is a screened hybrid. A quadrupole coupling, as NMR sees it, is C_Q = eQV_zz/h, where V_zz is the largest principal value in size of the electric field gradient at the nucleus, with the atoms at rest and no spin. η is that tensor's asymmetry, from 0 to 1, and near 1 the sign of C_Q means little. Q is 2.85783 for ²H, −25.58 for ¹⁷O, 772 for ¹¹⁵In, 107 for ⁷¹Ga and 122 for ⁶⁷Zn, in mb (Pyykkö, Mol. Phys. 116, 1328, 2018), the last good to 8%. The cores are frozen, so their polarisation is left out. The atoms described are any H, any hydroxyl's O, the nearest metal to any H on metal and, where electrons are trapped, the nearby metal or pair of metals whose spheres gain most s electrons in r²SCAN. Beside an H, those must also match the metals that hold the electrons in our DFT code. If that leaves no O or no metal, the most changed one is added, which is that within 4 Å whose 1s level the defect moves most, up or down. In, Ga and Zn count as bonded to O within 2.65, 2.35 and 2.5 Å, and to H within 2.45, 2.2 and 2.25, and H to O within 1.3. Against PySCF's r²SCAN with all electrons in 11 small molecules, the gradients at In, Ga and Zn were on average 10 to 12% too small with the usual potentials, and 2 to 4% with semicore ones, which free the next s and p shells. With either they were about 4% too small at O, and 3% too large at H. In four cells of amorphous InGaZnO₄, semicore potentials raised In's by 10%, Ga's by 9% and Zn's by 4%. No value here is corrected for that. In five defects' cells with the usual potentials, a cutoff of 600 eV or four k-points moved an element's in r²SCAN by under 1% on average. No larger cell was tried, and no second code has repeated a film. Against seven measured couplings of Zn, Ga and O in crystalline oxides and hydroxides, r²SCAN's median miss was 20%, which misses our bar of 15%, LAK's 20% and HSE06's 18%. r²SCAN's were 20 to 26% too small at three Ga, 43% at the one Zn, and up to 17% too large at three O. With semicore potentials, which we tried afterwards, its median miss was 18%. We found none at In or H, or in a film."], "members": [{"member": "cell 1, site 129, In 6 (5 O and 1 H)", "note": "Its form is shallow in r²SCAN, and may ionise in a larger cell. Its form lies over another that a wider search found at its site. Its form is of a sort that in HSE06 is almost never as stable as charge +1, except in Ga-rich films with no In.", "r²SCAN": 421.0, "LAK": 421.0, "HSE06": 441.0}, {"member": "cell 5, site 138, In 1 (3 O and 1 H)", "note": "Its form is shallow in r²SCAN, and may ionise in a larger cell. Its form leaves a lasting rearrangement of the film. Its form lies over another that a wider search found at its site. Its form is of a sort that in HSE06 is almost never as stable as charge +1, except in Ga-rich films with no In.", "r²SCAN": 468.0, "LAK": 462.0, "HSE06": 487.0}], "agreement": {"margin": 2.0, "all methods": {"on_each_member's_sign": {"agree": 2, "disagree": 0}, "on_each_pair's_order": {"agree": 1, "disagree": 0}}, "LAK against r²SCAN": {"on_each_member's_sign": {"agree": 2, "disagree": 0}, "on_each_pair's_order": {"agree": 1, "disagree": 0}, "mean_difference": -3.0, "mean_absolute_difference_as_percent_of_the_mean_size": 0.7, "mean_absolute_difference_in_changes_between_members_as_percent_of_their_mean_size": 12.8}, "HSE06 against r²SCAN": {"on_each_member's_sign": {"agree": 2, "disagree": 0}, "on_each_pair's_order": {"agree": 1, "disagree": 0}, "mean_difference": 19.5, "mean_absolute_difference_as_percent_of_the_mean_size": 4.4, "mean_absolute_difference_in_changes_between_members_as_percent_of_their_mean_size": 2.1}}}, {"quantity": "the size of ¹⁷O's C_Q at the most changed O within 4 Å at charge +1, in MHz", "methods_and_checks": ["Plane-wave PAW DFT in VASP 6.6.1, with the potentials In_d, Ga_d_GW, Zn, O and H, at 450 eV, in a periodic amorphous cell of about 72 metal atoms, made self-consistent at the one k-point (¼, ¼, ¼). Each run begins with a rough one in PBEsol, which in a charged cell gives a BRMIX warning, as it starts from neutral atoms. Every run is a single point at a structure that r²SCAN relaxed in our DFT code, in a cell that a learned potential had quenched. A defect's structure is a minimum from a search about one site. It needn't be the lowest there, nor its charge the stable one. The cell has one defect for about 100 O, and a uniform background cancels any charge. Its O are matched to the perfect film's by the least movement, which also names any vacant site, and a distance from the defect is from the nearest of that site and its H. r²SCAN and LAK are meta-GGAs, and HSE06 is a screened hybrid. A quadrupole coupling, as NMR sees it, is C_Q = eQV_zz/h, where V_zz is the largest principal value in size of the electric field gradient at the nucleus, with the atoms at rest and no spin. η is that tensor's asymmetry, from 0 to 1, and near 1 the sign of C_Q means little. Q is 2.85783 for ²H, −25.58 for ¹⁷O, 772 for ¹¹⁵In, 107 for ⁷¹Ga and 122 for ⁶⁷Zn, in mb (Pyykkö, Mol. Phys. 116, 1328, 2018), the last good to 8%. The cores are frozen, so their polarisation is left out. The atoms described are any H, any hydroxyl's O, the nearest metal to any H on metal and, where electrons are trapped, the nearby metal or pair of metals whose spheres gain most s electrons in r²SCAN. Beside an H, those must also match the metals that hold the electrons in our DFT code. If that leaves no O or no metal, the most changed one is added, which is that within 4 Å whose 1s level the defect moves most, up or down. In, Ga and Zn count as bonded to O within 2.65, 2.35 and 2.5 Å, and to H within 2.45, 2.2 and 2.25, and H to O within 1.3. Against PySCF's r²SCAN with all electrons in 11 small molecules, the gradients at In, Ga and Zn were on average 10 to 12% too small with the usual potentials, and 2 to 4% with semicore ones, which free the next s and p shells. With either they were about 4% too small at O, and 3% too large at H. In four cells of amorphous InGaZnO₄, semicore potentials raised In's by 10%, Ga's by 9% and Zn's by 4%. No value here is corrected for that. In five defects' cells with the usual potentials, a cutoff of 600 eV or four k-points moved an element's in r²SCAN by under 1% on average. No larger cell was tried, and no second code has repeated a film. Against seven measured couplings of Zn, Ga and O in crystalline oxides and hydroxides, r²SCAN's median miss was 20%, which misses our bar of 15%, LAK's 20% and HSE06's 18%. r²SCAN's were 20 to 26% too small at three Ga, 43% at the one Zn, and up to 17% too large at three O. With semicore potentials, which we tried afterwards, its median miss was 18%. We found none at In or H, or in a film."], "members": [{"member": "cell 1, site 129, O 136 (InZn3)", "r²SCAN": 1.61, "LAK": 1.58, "HSE06": 1.65}, {"member": "cell 1, site 89, O 139 (InZn3)", "r²SCAN": 3.09, "LAK": 2.98, "HSE06": 3.22}, {"member": "cell 1, site 94, O 123 (Zn4)", "note": "Its form leaves a lasting rearrangement of the film.", "r²SCAN": 3.14, "LAK": 2.91, "HSE06": 3.29}, {"member": "cell 2, site 113, O 151 (In2Zn3)", "r²SCAN": 1.16, "LAK": 1.15, "HSE06": 1.16}, {"member": "cell 2, site 130, O 80 (InZn3)", "note": "Its form leaves a lasting rearrangement of the film.", "r²SCAN": 3.07, "LAK": 2.93, "HSE06": 3.24}, {"member": "cell 2, site 141, O 136 (InZn3)", "r²SCAN": 3.88, "LAK": 3.72, "HSE06": 4.0}, {"member": "cell 3, site 128, O 135 (InZn3)", "note": "Its form relaxes to another structure in HSE06.", "r²SCAN": 2.55, "LAK": 2.53, "HSE06": 2.54}, {"member": "cell 3, site 77, O 78 (In2Zn2)", "r²SCAN": 4.02, "LAK": 3.74, "HSE06": 4.24}, {"member": "cell 4, site 100, O 96 (InZn3)", "r²SCAN": 5.04, "LAK": 4.79, "HSE06": 5.22}, {"note": "Its form lies over another that a wider search found at its site."}, {"member": "cell 4, site 144, O 82 (In2Zn2)", "note": "Its form leaves a lasting rearrangement of the film.", "r²SCAN": 4.2, "LAK": 3.88, "HSE06": 4.43}, {"member": "cell 5, site 112, O 116 (In2Zn2)", "r²SCAN": 2.33, "LAK": 2.22, "HSE06": 2.48}, {"r²SCAN": 3.2, "LAK": 3.07, "HSE06": 3.29}, {"member": "cell 5, site 72, O 102 (Zn4)", "r²SCAN": 2.44, "LAK": 2.34, "HSE06": 2.55}, {"member": "cell 6, site 104, O 119 (Zn4)", "r²SCAN": 2.94, "LAK": 2.87, "HSE06": 2.98}, {"member": "cell 6, site 146, O 118 (InZn3)", "r²SCAN": 1.52, "LAK": 1.47, "HSE06": 1.53}, {"member": "cell 6, site 74, O 138 (InZn3)", "r²SCAN": 1.83, "LAK": 1.72, "HSE06": 1.91}, {"member": "cell 7, site 129, O 95 (Zn4)", "r²SCAN": 1.88, "LAK": 1.91, "HSE06": 1.92}, {"member": "cell 7, site 131, O 111 (InZn3)", "r²SCAN": 2.27, "LAK": 2.15, "HSE06": 2.34}, {"member": "cell 7, site 83, O 86 (InZn3)", "r²SCAN": 3.1, "LAK": 2.92}]}, {"quantity": "the size of ¹⁷O's C_Q at the most changed O within 4 Å at charge −1 (with two electrons trapped on metals), in MHz", "methods_and_checks": ["Plane-wave PAW DFT in VASP 6.6.1, with the potentials In_d, Ga_d_GW, Zn, O and H, at 450 eV, in a periodic amorphous cell of about 72 metal atoms, made self-consistent at the one k-point (¼, ¼, ¼). Each run begins with a rough one in PBEsol, which in a charged cell gives a BRMIX warning, as it starts from neutral atoms. Every run is a single point at a structure that r²SCAN relaxed in our DFT code, in a cell that a learned potential had quenched. A defect's structure is a minimum from a search about one site. It needn't be the lowest there, nor its charge the stable one. The cell has one defect for about 100 O, and a uniform background cancels any charge. Its O are matched to the perfect film's by the least movement, which also names any vacant site, and a distance from the defect is from the nearest of that site and its H. r²SCAN and LAK are meta-GGAs, and HSE06 is a screened hybrid. A quadrupole coupling, as NMR sees it, is C_Q = eQV_zz/h, where V_zz is the largest principal value in size of the electric field gradient at the nucleus, with the atoms at rest and no spin. η is that tensor's asymmetry, from 0 to 1, and near 1 the sign of C_Q means little. Q is 2.85783 for ²H, −25.58 for ¹⁷O, 772 for ¹¹⁵In, 107 for ⁷¹Ga and 122 for ⁶⁷Zn, in mb (Pyykkö, Mol. Phys. 116, 1328, 2018), the last good to 8%. The cores are frozen, so their polarisation is left out. The atoms described are any H, any hydroxyl's O, the nearest metal to any H on metal and, where electrons are trapped, the nearby metal or pair of metals whose spheres gain most s electrons in r²SCAN. Beside an H, those must also match the metals that hold the electrons in our DFT code. If that leaves no O or no metal, the most changed one is added, which is that within 4 Å whose 1s level the defect moves most, up or down. In, Ga and Zn count as bonded to O within 2.65, 2.35 and 2.5 Å, and to H within 2.45, 2.2 and 2.25, and H to O within 1.3. Against PySCF's r²SCAN with all electrons in 11 small molecules, the gradients at In, Ga and Zn were on average 10 to 12% too small with the usual potentials, and 2 to 4% with semicore ones, which free the next s and p shells. With either they were about 4% too small at O, and 3% too large at H. In four cells of amorphous InGaZnO₄, semicore potentials raised In's by 10%, Ga's by 9% and Zn's by 4%. No value here is corrected for that. In five defects' cells with the usual potentials, a cutoff of 600 eV or four k-points moved an element's in r²SCAN by under 1% on average. No larger cell was tried, and no second code has repeated a film. Against seven measured couplings of Zn, Ga and O in crystalline oxides and hydroxides, r²SCAN's median miss was 20%, which misses our bar of 15%, LAK's 20% and HSE06's 18%. r²SCAN's were 20 to 26% too small at three Ga, 43% at the one Zn, and up to 17% too large at three O. With semicore potentials, which we tried afterwards, its median miss was 18%. We found none at In or H, or in a film."], "members": [{"member": "cell 1, site 129, O 95 (Zn4)", "note": "Its form is shallow in r²SCAN, and may ionise in a larger cell. Its form lies over another that a wider search found at its site. Its form is of a sort that in HSE06 is almost never as stable as charge +1, except in Ga-rich films with no In.", "r²SCAN": 3.41, "LAK": 3.29, "HSE06": 3.44}, {"member": "cell 1, site 89, O 105 (InZn3)", "note": "Its form is shallow in r²SCAN, and may ionise in a larger cell. Its form is of a sort that in HSE06 is almost never as stable as charge +1, except in Ga-rich films with no In.", "r²SCAN": 1.82, "LAK": 1.78, "HSE06": 1.89}, {"member": "cell 1, site 94, O 123 (Zn4)", "note": "Its form is shallow in r²SCAN, and may ionise in a larger cell. Its form lies over another that a wider search found at its site. Its form is of a sort that in HSE06 is almost never as stable as charge +1, except in Ga-rich films with no In.", "r²SCAN": 2.72, "LAK": 2.48, "HSE06": 2.84}, {"member": "cell 2, site 113, O 105 (In2Zn2)", "note": "Its form is shallow in r²SCAN, and may ionise in a larger cell. Its form lies over another that a wider search found at its site. Its form is of a sort that in HSE06 is almost never as stable as charge +1, except in Ga-rich films with no In.", "r²SCAN": 1.77, "LAK": 1.65, "HSE06": 1.87}, {"member": "cell 2, site 130, O 106 (InZn3)", "note": "Its form is shallow in r²SCAN, and may ionise in a larger cell. Its form lies over another that a wider search found at its site. Its form is of a sort that in HSE06 is almost never as stable as charge +1, except in Ga-rich films with no In.", "r²SCAN": 2.93, "LAK": 2.75, "HSE06": 3.08}, {"member": "cell 2, site 141, O 91 (InZn2)", "note": "Its form lies over another that a wider search found at its site. Its form is of a sort that in HSE06 is almost never as stable as charge +1, except in Ga-rich films with no In.", "r²SCAN": 4.61, "LAK": 4.36, "HSE06": 4.71}, {"note": "Its form is shallow in r²SCAN, and may ionise in a larger cell. Its form is of a sort that in HSE06 is almost never as stable as charge +1, except in Ga-rich films with no In.", "r²SCAN": 1.88, "LAK": 1.81, "HSE06": 2.02}, {"member": "cell 3, site 128, O 125 (InZn2)", "note": "Its form is shallow in r²SCAN, and may ionise in a larger cell. Its form lies over another that a wider search found at its site. Its form is of a sort that in HSE06 is almost never as stable as charge +1, except in Ga-rich films with no In.", "r²SCAN": 5.91, "LAK": 5.6, "HSE06": 5.96}, {"member": "cell 3, site 128, from a later search, O 100 (Zn3)", "note": "Its form is shallow in r²SCAN, and may ionise in a larger cell. Its form is of a sort that in HSE06 is almost never as stable as charge +1, except in Ga-rich films with no In.", "r²SCAN": 4.2, "LAK": 3.89, "HSE06": 4.38}, {"note": "Its form is shallow in r²SCAN, and may ionise in a larger cell. Its form lies over another that a wider search found at its site. Its form is of a sort that in HSE06 is almost never as stable as charge +1, except in Ga-rich films with no In.", "r²SCAN": 2.1, "LAK": 2.03, "HSE06": 2.18}, {"note": "Its form is shallow in r²SCAN, and may ionise in a larger cell. Its form is of a sort that in HSE06 is almost never as stable as charge +1, except in Ga-rich films with no In. Its form relaxes to another structure in HSE06.", "r²SCAN": 3.99, "LAK": 3.85, "HSE06": 4.13}, {"member": "cell 3, site 77, O 141 (InZn3)", "note": "Its form is shallow in r²SCAN, and may ionise in a larger cell. Its form lies over another that a wider search found at its site. Its form is of a sort that in HSE06 is almost never as stable as charge +1, except in Ga-rich films with no In.", "r²SCAN": 2.75, "LAK": 2.72, "HSE06": 2.82}, {"member": "cell 3, site 77, from a later search, O 89 (In2Zn2)", "note": "Its form is shallow in r²SCAN, and may ionise in a larger cell. Its form lies over another that a wider search found at its site. Its form is of a sort that in HSE06 is almost never as stable as charge +1, except in Ga-rich films with no In.", "r²SCAN": 2.06, "LAK": 1.96, "HSE06": 2.22}, {"member": "cell 4, site 100, O 131 (In2Zn)", "note": "Its form is shallow in r²SCAN, and may ionise in a larger cell. Its form leaves a lasting rearrangement of the film. Its form lies over another that a wider search found at its site. Its form is of a sort that in HSE06 is almost never as stable as charge +1, except in Ga-rich films with no In.", "r²SCAN": 4.92, "LAK": 4.53, "HSE06": 5.15}, {"member": "cell 4, site 100, from a later search, O 76 (In3)", "note": "Its form is shallow in r²SCAN, and may ionise in a larger cell. Its form lies over another that a wider search found at its site. Its form is of a sort that in HSE06 is almost never as stable as charge +1, except in Ga-rich films with no In.", "r²SCAN": 4.4, "LAK": 3.95, "HSE06": 4.71}, {"note": "Its form is shallow in r²SCAN, and may ionise in a larger cell. Its form lies over another that a wider search found at its site. Its form is of a sort that in HSE06 is almost never as stable as charge +1, except in Ga-rich films with no In.", "r²SCAN": 3.23, "LAK": 3.01, "HSE06": 3.47}, {"member": "cell 4, site 144, O 138 (InZn4)", "note": "Its form is shallow in r²SCAN, and may ionise in a larger cell. Its form leaves a lasting rearrangement of the film. Its form is of a sort that in HSE06 is almost never as stable as charge +1, except in Ga-rich films with no In.", "r²SCAN": 1.96, "LAK": 1.9, "HSE06": 1.94}, {"member": "cell 5, site 112, O 89 (In3Zn)", "note": "Its form is shallow in r²SCAN, and may ionise in a larger cell. Its form lies over another that a wider search found at its site. Its form is of a sort that in HSE06 is almost never as stable as charge +1, except in Ga-rich films with no In.", "r²SCAN": 2.64, "LAK": 2.49, "HSE06": 2.75}, {"member": "cell 5, site 138, O 73 (InZn2)", "note": "Its form is shallow in r²SCAN, and may ionise in a larger cell. Its form leaves a lasting rearrangement of the film. Its form lies over another that a wider search found at its site. Its form is of a sort that in HSE06 is almost never as stable as charge +1, except in Ga-rich films with no In.", "r²SCAN": 5.52, "LAK": 5.37, "HSE06": 5.86}, {"member": "cell 5, site 138, from a later search, O 73 (InZn2)", "note": "Its form is shallow in r²SCAN, and may ionise in a larger cell. Its form lies over another that a wider search found at its site. Its form is of a sort that in HSE06 is almost never as stable as charge +1, except in Ga-rich films with no In.", "r²SCAN": 4.5, "LAK": 4.34, "HSE06": 4.88}, {"member": "cell 5, site 72, O 126 (Zn3)", "note": "Its form is shallow in r²SCAN, and may ionise in a larger cell. Its form is of a sort that in HSE06 is almost never as stable as charge +1, except in Ga-rich films with no In.", "r²SCAN": 5.09, "LAK": 4.83, "HSE06": 5.23}, {"member": "cell 6, site 104, O 102 (Zn4)", "note": "Its form is shallow in r²SCAN, and may ionise in a larger cell. Its form lies over another that a wider search found at its site. Its form is of a sort that in HSE06 is almost never as stable as charge +1, except in Ga-rich films with no In.", "r²SCAN": 2.8, "LAK": 2.71, "HSE06": 2.87}, {"member": "cell 6, site 146, O 77 (Zn3)", "note": "Its form is shallow in r²SCAN, and may ionise in a larger cell. Its form is of a sort that in HSE06 is almost never as stable as charge +1, except in Ga-rich films with no In.", "r²SCAN": 2.61, "LAK": 2.46, "HSE06": 2.67}, {"member": "cell 6, site 74, O 92 (In3)", "note": "Its form is shallow in r²SCAN, and may ionise in a larger cell. Its form is of a sort that in HSE06 is almost never as stable as charge +1, except in Ga-rich films with no In.", "r²SCAN": 4.68, "LAK": 4.38, "HSE06": 4.94}, {"member": "cell 7, site 129, O 79 (InZn2)", "note": "Its form is shallow in r²SCAN, and may ionise in a larger cell. Its form is of a sort that in HSE06 is almost never as stable as charge +1, except in Ga-rich films with no In.", "r²SCAN": 4.52, "LAK": 4.31, "HSE06": 4.68}, {"member": "cell 7, site 131, O 106 (Zn4)", "note": "Its form is shallow in r²SCAN, and may ionise in a larger cell. Its form is of a sort that in HSE06 is almost never as stable as charge +1, except in Ga-rich films with no In.", "r²SCAN": 1.11, "LAK": 1.19, "HSE06": 1.11}, {"member": "cell 7, site 83, O 101 (InZn2)", "note": "Its form is shallow in r²SCAN, and may ionise in a larger cell. Its form is of a sort that in HSE06 is almost never as stable as charge +1, except in Ga-rich films with no In.", "r²SCAN": 4.5, "LAK": 4.18, "HSE06": 4.71}], "agreement": {"margin": 0.02, "all methods": {"on_each_member's_sign": {"agree": 27, "disagree": 0}, "on_each_pair's_order": {"agree": 334, "disagree": 6, "too_close_to_tell": 11}}, "LAK against r²SCAN": {"on_each_member's_sign": {"agree": 27, "disagree": 0}, "on_each_pair's_order": {"agree": 343, "disagree": 0, "too_close_to_tell": 8}, "mean_difference": -0.178, "mean_absolute_difference_as_percent_of_the_mean_size": 5.4, "mean_absolute_difference_in_changes_between_members_as_percent_of_their_mean_size": 8.9}, "HSE06 against r²SCAN": {"on_each_member's_sign": {"agree": 27, "disagree": 0}, "on_each_pair's_order": {"agree": 338, "disagree": 5, "too_close_to_tell": 8}, "mean_difference": 0.144, "mean_absolute_difference_as_percent_of_the_mean_size": 4.2, "mean_absolute_difference_in_changes_between_members_as_percent_of_their_mean_size": 7.4}}}, {"quantity": "the size of ⁶⁷Zn's C_Q at the nearest metal to an H on metal at charge +1, in MHz", "methods_and_checks": ["Plane-wave PAW DFT in VASP 6.6.1, with the potentials In_d, Ga_d_GW, Zn, O and H, at 450 eV, in a periodic amorphous cell of about 72 metal atoms, made self-consistent at the one k-point (¼, ¼, ¼). Each run begins with a rough one in PBEsol, which in a charged cell gives a BRMIX warning, as it starts from neutral atoms. Every run is a single point at a structure that r²SCAN relaxed in our DFT code, in a cell that a learned potential had quenched. A defect's structure is a minimum from a search about one site. It needn't be the lowest there, nor its charge the stable one. The cell has one defect for about 100 O, and a uniform background cancels any charge. Its O are matched to the perfect film's by the least movement, which also names any vacant site, and a distance from the defect is from the nearest of that site and its H. r²SCAN and LAK are meta-GGAs, and HSE06 is a screened hybrid. A quadrupole coupling, as NMR sees it, is C_Q = eQV_zz/h, where V_zz is the largest principal value in size of the electric field gradient at the nucleus, with the atoms at rest and no spin. η is that tensor's asymmetry, from 0 to 1, and near 1 the sign of C_Q means little. Q is 2.85783 for ²H, −25.58 for ¹⁷O, 772 for ¹¹⁵In, 107 for ⁷¹Ga and 122 for ⁶⁷Zn, in mb (Pyykkö, Mol. Phys. 116, 1328, 2018), the last good to 8%. The cores are frozen, so their polarisation is left out. The atoms described are any H, any hydroxyl's O, the nearest metal to any H on metal and, where electrons are trapped, the nearby metal or pair of metals whose spheres gain most s electrons in r²SCAN. Beside an H, those must also match the metals that hold the electrons in our DFT code. If that leaves no O or no metal, the most changed one is added, which is that within 4 Å whose 1s level the defect moves most, up or down. In, Ga and Zn count as bonded to O within 2.65, 2.35 and 2.5 Å, and to H within 2.45, 2.2 and 2.25, and H to O within 1.3. Against PySCF's r²SCAN with all electrons in 11 small molecules, the gradients at In, Ga and Zn were on average 10 to 12% too small with the usual potentials, and 2 to 4% with semicore ones, which free the next s and p shells. With either they were about 4% too small at O, and 3% too large at H. In four cells of amorphous InGaZnO₄, semicore potentials raised In's by 10%, Ga's by 9% and Zn's by 4%. No value here is corrected for that. In five defects' cells with the usual potentials, a cutoff of 600 eV or four k-points moved an element's in r²SCAN by under 1% on average. No larger cell was tried, and no second code has repeated a film. Against seven measured couplings of Zn, Ga and O in crystalline oxides and hydroxides, r²SCAN's median miss was 20%, which misses our bar of 15%, LAK's 20% and HSE06's 18%. r²SCAN's were 20 to 26% too small at three Ga, 43% at the one Zn, and up to 17% too large at three O. With semicore potentials, which we tried afterwards, its median miss was 18%. We found none at In or H, or in a film."], "members": [{"member": "cell 1, site 129, Zn 24 (3 O and 1 H)", "r²SCAN": 24.4, "LAK": 24.7, "HSE06": 24.9}, {"member": "cell 1, site 89, Zn 67 (3 O and 1 H)", "r²SCAN": 14.2, "LAK": 14.5, "HSE06": 14.6}, {"member": "cell 1, site 94, Zn 62 (3 O and 1 H)", "note": "Its form leaves a lasting rearrangement of the film.", "r²SCAN": 13.4, "LAK": 13.6, "HSE06": 13.6}, {"member": "cell 2, site 113, Zn 47 (3 O and 1 H)", "r²SCAN": 17.4, "LAK": 17.6, "HSE06": 18.1}, {"member": "cell 2, site 130, Zn 40 (3 O and 1 H)", "note": "Its form leaves a lasting rearrangement of the film.", "r²SCAN": 14.6, "LAK": 14.8, "HSE06": 14.7}, {"member": "cell 2, site 141, Zn 56 (3 O and 1 H)", "r²SCAN": 9.2, "LAK": 9.5, "HSE06": 9.7}, {"member": "cell 3, site 128, Zn 65 (3 O and 1 H)", "note": "Its form relaxes to another structure in HSE06.", "r²SCAN": 16.7, "LAK": 17.1, "HSE06": 17.3}, {"member": "cell 3, site 77, Zn 52 (3 O and 1 H)", "r²SCAN": 15.2, "LAK": 15.6, "HSE06": 15.8}, {"member": "cell 4, site 100, Zn 49 (3 O and 1 H)", "r²SCAN": 12.1, "LAK": 12.4, "HSE06": 12.5}, {"note": "Its form lies over another that a wider search found at its site."}, {"member": "cell 4, site 144, Zn 32 (3 O and 1 H)", "note": "Its form leaves a lasting rearrangement of the film.", "r²SCAN": 17.0, "LAK": 17.4, "HSE06": 17.9}, {"member": "cell 5, site 112, Zn 24 (3 O and 1 H)", "r²SCAN": 20.4, "LAK": 20.9, "HSE06": 21.0}, {"member": "cell 5, site 72, Zn 37 (4 O and 1 H)", "r²SCAN": 13.5, "LAK": 13.5, "HSE06": 13.3}, {"member": "cell 6, site 104, Zn 44 (3 O and 1 H)", "r²SCAN": 20.0, "LAK": 20.2, "HSE06": 20.7}, {"member": "cell 6, site 146, Zn 23 (3 O and 1 H)", "r²SCAN": 14.2, "LAK": 14.6, "HSE06": 14.9}, {"member": "cell 6, site 74, Zn 45 (3 O and 1 H)", "r²SCAN": 11.2, "LAK": 11.3, "HSE06": 11.3}, {"member": "cell 7, site 129, Zn 57 (4 O and 1 H)", "r²SCAN": 17.9, "LAK": 18.0, "HSE06": 18.2}, {"member": "cell 7, site 131, Zn 53 (3 O and 1 H)", "r²SCAN": 25.3, "LAK": 25.5, "HSE06": 25.7}, {"member": "cell 7, site 83, Zn 33 (3 O and 1 H)", "r²SCAN": 14.1, "LAK": 14.2, "HSE06": 14.5}]}, {"quantity": "the size of ⁶⁷Zn's C_Q at the nearest metal to an H on metal at charge −1 (with two electrons trapped on metals), in MHz", "methods_and_checks": ["Plane-wave PAW DFT in VASP 6.6.1, with the potentials In_d, Ga_d_GW, Zn, O and H, at 450 eV, in a periodic amorphous cell of about 72 metal atoms, made self-consistent at the one k-point (¼, ¼, ¼). Each run begins with a rough one in PBEsol, which in a charged cell gives a BRMIX warning, as it starts from neutral atoms. Every run is a single point at a structure that r²SCAN relaxed in our DFT code, in a cell that a learned potential had quenched. A defect's structure is a minimum from a search about one site. It needn't be the lowest there, nor its charge the stable one. The cell has one defect for about 100 O, and a uniform background cancels any charge. Its O are matched to the perfect film's by the least movement, which also names any vacant site, and a distance from the defect is from the nearest of that site and its H. r²SCAN and LAK are meta-GGAs, and HSE06 is a screened hybrid. A quadrupole coupling, as NMR sees it, is C_Q = eQV_zz/h, where V_zz is the largest principal value in size of the electric field gradient at the nucleus, with the atoms at rest and no spin. η is that tensor's asymmetry, from 0 to 1, and near 1 the sign of C_Q means little. Q is 2.85783 for ²H, −25.58 for ¹⁷O, 772 for ¹¹⁵In, 107 for ⁷¹Ga and 122 for ⁶⁷Zn, in mb (Pyykkö, Mol. Phys. 116, 1328, 2018), the last good to 8%. The cores are frozen, so their polarisation is left out. The atoms described are any H, any hydroxyl's O, the nearest metal to any H on metal and, where electrons are trapped, the nearby metal or pair of metals whose spheres gain most s electrons in r²SCAN. Beside an H, those must also match the metals that hold the electrons in our DFT code. If that leaves no O or no metal, the most changed one is added, which is that within 4 Å whose 1s level the defect moves most, up or down. In, Ga and Zn count as bonded to O within 2.65, 2.35 and 2.5 Å, and to H within 2.45, 2.2 and 2.25, and H to O within 1.3. Against PySCF's r²SCAN with all electrons in 11 small molecules, the gradients at In, Ga and Zn were on average 10 to 12% too small with the usual potentials, and 2 to 4% with semicore ones, which free the next s and p shells. With either they were about 4% too small at O, and 3% too large at H. In four cells of amorphous InGaZnO₄, semicore potentials raised In's by 10%, Ga's by 9% and Zn's by 4%. No value here is corrected for that. In five defects' cells with the usual potentials, a cutoff of 600 eV or four k-points moved an element's in r²SCAN by under 1% on average. No larger cell was tried, and no second code has repeated a film. Against seven measured couplings of Zn, Ga and O in crystalline oxides and hydroxides, r²SCAN's median miss was 20%, which misses our bar of 15%, LAK's 20% and HSE06's 18%. r²SCAN's were 20 to 26% too small at three Ga, 43% at the one Zn, and up to 17% too large at three O. With semicore potentials, which we tried afterwards, its median miss was 18%. We found none at In or H, or in a film."], "members": [{"member": "cell 1, site 89, Zn 52 (3 O and 1 H)", "note": "Its form is shallow in r²SCAN, and may ionise in a larger cell. Its form is of a sort that in HSE06 is almost never as stable as charge +1, except in Ga-rich films with no In.", "r²SCAN": 14.2, "LAK": 14.4, "HSE06": 14.7}, {"member": "cell 1, site 94, Zn 62 (3 O and 1 H)", "note": "Its form is shallow in r²SCAN, and may ionise in a larger cell. Its form lies over another that a wider search found at its site. Its form is of a sort that in HSE06 is almost never as stable as charge +1, except in Ga-rich films with no In.", "r²SCAN": 23.9, "LAK": 24.3, "HSE06": 25.1}, {"member": "cell 2, site 113, Zn 47 (3 O and 1 H)", "note": "Its form is shallow in r²SCAN, and may ionise in a larger cell. Its form lies over another that a wider search found at its site. Its form is of a sort that in HSE06 is almost never as stable as charge +1, except in Ga-rich films with no In.", "r²SCAN": 18.0, "LAK": 18.5, "HSE06": 18.4}, {"member": "cell 2, site 130, Zn 19 (3 O and 1 H)", "note": "Its form is shallow in r²SCAN, and may ionise in a larger cell. Its form lies over another that a wider search found at its site. Its form is of a sort that in HSE06 is almost never as stable as charge +1, except in Ga-rich films with no In.", "r²SCAN": 16.5, "LAK": 16.9, "HSE06": 16.8}, {"member": "cell 2, site 141, Zn 18 (3 O and 1 H)", "note": "Its form lies over another that a wider search found at its site. Its form is of a sort that in HSE06 is almost never as stable as charge +1, except in Ga-rich films with no In.", "r²SCAN": 22.9, "LAK": 23.4, "HSE06": 24.2}, {"member": "cell 2, site 141, from a later search, Zn 18 (3 O and 1 H)", "note": "Its form is shallow in r²SCAN, and may ionise in a larger cell. Its form is of a sort that in HSE06 is almost never as stable as charge +1, except in Ga-rich films with no In.", "r²SCAN": 15.2, "LAK": 15.8, "HSE06": 16.0}, {"member": "cell 3, site 128, Zn 64 (3 O and 1 H)", "note": "Its form is shallow in r²SCAN, and may ionise in a larger cell. Its form lies over another that a wider search found at its site. Its form is of a sort that in HSE06 is almost never as stable as charge +1, except in Ga-rich films with no In.", "r²SCAN": 26.1, "LAK": 26.6, "HSE06": 27.4}, {"member": "cell 3, site 128, from a later search, Zn 64 (3 O and 1 H)", "note": "Its form is shallow in r²SCAN, and may ionise in a larger cell. Its form is of a sort that in HSE06 is almost never as stable as charge +1, except in Ga-rich films with no In.", "r²SCAN": 18.9, "LAK": 19.3, "HSE06": 19.9}, {"note": "Its form is shallow in r²SCAN, and may ionise in a larger cell. Its form lies over another that a wider search found at its site. Its form is of a sort that in HSE06 is almost never as stable as charge +1, except in Ga-rich films with no In.", "r²SCAN": 33.9, "LAK": 34.7, "HSE06": 34.9}, {"note": "Its form is shallow in r²SCAN, and may ionise in a larger cell. Its form is of a sort that in HSE06 is almost never as stable as charge +1, except in Ga-rich films with no In. Its form relaxes to another structure in HSE06.", "r²SCAN": 21.9, "LAK": 22.4, "HSE06": 22.3}, {"member": "cell 3, site 77, Zn 52 (3 O and 1 H)", "note": "Its form is shallow in r²SCAN, and may ionise in a larger cell. Its form lies over another that a wider search found at its site. Its form is of a sort that in HSE06 is almost never as stable as charge +1, except in Ga-rich films with no In.", "r²SCAN": 27.9, "LAK": 28.4, "HSE06": 29.5}, {"member": "cell 3, site 77, from a later search, Zn 46 (4 O and 1 H)", "note": "Its form is shallow in r²SCAN, and may ionise in a larger cell. Its form lies over another that a wider search found at its site. Its form is of a sort that in HSE06 is almost never as stable as charge +1, except in Ga-rich films with no In.", "r²SCAN": 24.3, "LAK": 25.1, "HSE06": 25.4}, {"member": "cell 4, site 100, Zn 63 (3 O and 1 H)", "note": "Its form is shallow in r²SCAN, and may ionise in a larger cell. Its form leaves a lasting rearrangement of the film. Its form lies over another that a wider search found at its site. Its form is of a sort that in HSE06 is almost never as stable as charge +1, except in Ga-rich films with no In.", "r²SCAN": 16.8, "LAK": 17.0, "HSE06": 17.2}, {"member": "cell 4, site 100, from a later search, Zn 63 (3 O and 1 H)", "note": "Its form is shallow in r²SCAN, and may ionise in a larger cell. Its form lies over another that a wider search found at its site. Its form is of a sort that in HSE06 is almost never as stable as charge +1, except in Ga-rich films with no In.", "r²SCAN": 18.0, "LAK": 18.4, "HSE06": 18.6}, {"note": "Its form is shallow in r²SCAN, and may ionise in a larger cell. Its form lies over another that a wider search found at its site. Its form is of a sort that in HSE06 is almost never as stable as charge +1, except in Ga-rich films with no In.", "r²SCAN": 11.4, "LAK": 11.6, "HSE06": 11.7}, {"member": "cell 4, site 144, Zn 32 (4 O and 1 H)", "note": "Its form is shallow in r²SCAN, and may ionise in a larger cell. Its form leaves a lasting rearrangement of the film. Its form is of a sort that in HSE06 is almost never as stable as charge +1, except in Ga-rich films with no In.", "r²SCAN": 18.2, "LAK": 18.6, "HSE06": 18.9}, {"member": "cell 5, site 138, from a later search, Zn 55 (3 O and 1 H)", "note": "Its form is shallow in r²SCAN, and may ionise in a larger cell. Its form lies over another that a wider search found at its site. Its form is of a sort that in HSE06 is almost never as stable as charge +1, except in Ga-rich films with no In.", "r²SCAN": 25.0, "LAK": 25.6, "HSE06": 25.9}, {"member": "cell 5, site 72, Zn 37 (3 O and 1 H)", "note": "Its form is shallow in r²SCAN, and may ionise in a larger cell. Its form is of a sort that in HSE06 is almost never as stable as charge +1, except in Ga-rich films with no In.", "r²SCAN": 17.4, "LAK": 18.0, "HSE06": 18.3}, {"member": "cell 6, site 104, Zn 62 (3 O and 1 H)", "note": "Its form is shallow in r²SCAN, and may ionise in a larger cell. Its form lies over another that a wider search found at its site. Its form is of a sort that in HSE06 is almost never as stable as charge +1, except in Ga-rich films with no In.", "r²SCAN": 11.7, "LAK": 11.9, "HSE06": 12.3}, {"member": "cell 6, site 146, Zn 66 (3 O and 1 H)", "note": "Its form is shallow in r²SCAN, and may ionise in a larger cell. Its form is of a sort that in HSE06 is almost never as stable as charge +1, except in Ga-rich films with no In.", "r²SCAN": 27.1, "LAK": 27.7, "HSE06": 27.6}, {"member": "cell 6, site 74, Zn 68 (3 O and 1 H)", "note": "Its form is shallow in r²SCAN, and may ionise in a larger cell. Its form is of a sort that in HSE06 is almost never as stable as charge +1, except in Ga-rich films with no In.", "r²SCAN": 24.2, "LAK": 24.5, "HSE06": 25.4}, {"member": "cell 7, site 131, Zn 65 (3 O and 1 H)", "note": "Its form is shallow in r²SCAN, and may ionise in a larger cell. Its form is of a sort that in HSE06 is almost never as stable as charge +1, except in Ga-rich films with no In.", "r²SCAN": 13.7, "LAK": 14.1, "HSE06": 14.2}, {"member": "cell 7, site 83, Zn 21 (3 O and 1 H)", "note": "Its form is shallow in r²SCAN, and may ionise in a larger cell. Its form is of a sort that in HSE06 is almost never as stable as charge +1, except in Ga-rich films with no In.", "r²SCAN": 28.2, "LAK": 28.8, "HSE06": 28.7}], "agreement": {"margin": 0.2, "all methods": {"on_each_member's_sign": {"agree": 23, "disagree": 0}, "on_each_pair's_order": {"agree": 244, "disagree": 1, "too_close_to_tell": 8}}, "LAK against r²SCAN": {"on_each_member's_sign": {"agree": 23, "disagree": 0}, "on_each_pair's_order": {"agree": 247, "disagree": 0, "too_close_to_tell": 6}, "mean_difference": 0.461, "mean_absolute_difference_as_percent_of_the_mean_size": 2.2, "mean_absolute_difference_in_changes_between_members_as_percent_of_their_mean_size": 2.8}, "HSE06 against r²SCAN": {"on_each_member's_sign": {"agree": 23, "disagree": 0}, "on_each_pair's_order": {"agree": 246, "disagree": 1, "too_close_to_tell": 6}, "mean_difference": 0.783, "mean_absolute_difference_as_percent_of_the_mean_size": 3.8, "mean_absolute_difference_in_changes_between_members_as_percent_of_their_mean_size": 6.3}}}, {"quantity": "the size of ⁶⁷Zn's C_Q at a metal with a share of the trapped electrons at charge −1 (with two electrons trapped on metals), in MHz", "methods_and_checks": ["Plane-wave PAW DFT in VASP 6.6.1, with the potentials In_d, Ga_d_GW, Zn, O and H, at 450 eV, in a periodic amorphous cell of about 72 metal atoms, made self-consistent at the one k-point (¼, ¼, ¼). Each run begins with a rough one in PBEsol, which in a charged cell gives a BRMIX warning, as it starts from neutral atoms. Every run is a single point at a structure that r²SCAN relaxed in our DFT code, in a cell that a learned potential had quenched. A defect's structure is a minimum from a search about one site. It needn't be the lowest there, nor its charge the stable one. The cell has one defect for about 100 O, and a uniform background cancels any charge. Its O are matched to the perfect film's by the least movement, which also names any vacant site, and a distance from the defect is from the nearest of that site and its H. r²SCAN and LAK are meta-GGAs, and HSE06 is a screened hybrid. A quadrupole coupling, as NMR sees it, is C_Q = eQV_zz/h, where V_zz is the largest principal value in size of the electric field gradient at the nucleus, with the atoms at rest and no spin. η is that tensor's asymmetry, from 0 to 1, and near 1 the sign of C_Q means little. Q is 2.85783 for ²H, −25.58 for ¹⁷O, 772 for ¹¹⁵In, 107 for ⁷¹Ga and 122 for ⁶⁷Zn, in mb (Pyykkö, Mol. Phys. 116, 1328, 2018), the last good to 8%. The cores are frozen, so their polarisation is left out. The atoms described are any H, any hydroxyl's O, the nearest metal to any H on metal and, where electrons are trapped, the nearby metal or pair of metals whose spheres gain most s electrons in r²SCAN. Beside an H, those must also match the metals that hold the electrons in our DFT code. If that leaves no O or no metal, the most changed one is added, which is that within 4 Å whose 1s level the defect moves most, up or down. In, Ga and Zn count as bonded to O within 2.65, 2.35 and 2.5 Å, and to H within 2.45, 2.2 and 2.25, and H to O within 1.3. Against PySCF's r²SCAN with all electrons in 11 small molecules, the gradients at In, Ga and Zn were on average 10 to 12% too small with the usual potentials, and 2 to 4% with semicore ones, which free the next s and p shells. With either they were about 4% too small at O, and 3% too large at H. In four cells of amorphous InGaZnO₄, semicore potentials raised In's by 10%, Ga's by 9% and Zn's by 4%. No value here is corrected for that. In five defects' cells with the usual potentials, a cutoff of 600 eV or four k-points moved an element's in r²SCAN by under 1% on average. No larger cell was tried, and no second code has repeated a film. Against seven measured couplings of Zn, Ga and O in crystalline oxides and hydroxides, r²SCAN's median miss was 20%, which misses our bar of 15%, LAK's 20% and HSE06's 18%. r²SCAN's were 20 to 26% too small at three Ga, 43% at the one Zn, and up to 17% too large at three O. With semicore potentials, which we tried afterwards, its median miss was 18%. We found none at In or H, or in a film."], "members": [{"member": "cell 1, site 89, Zn 67 (3 O)", "note": "Its form is shallow in r²SCAN, and may ionise in a larger cell. Its form is of a sort that in HSE06 is almost never as stable as charge +1, except in Ga-rich films with no In.", "r²SCAN": 15.9, "LAK": 16.4, "HSE06": 16.7}, {"member": "cell 2, site 113, Zn 22 (2 O)", "note": "Its form is shallow in r²SCAN, and may ionise in a larger cell. Its form lies over another that a wider search found at its site. Its form is of a sort that in HSE06 is almost never as stable as charge +1, except in Ga-rich films with no In.", "r²SCAN": 34.1, "LAK": 35.2, "HSE06": 35.1}, {"member": "cell 2, site 113, Zn 49 (3 O)", "note": "Its form is shallow in r²SCAN, and may ionise in a larger cell. Its form lies over another that a wider search found at its site. Its form is of a sort that in HSE06 is almost never as stable as charge +1, except in Ga-rich films with no In.", "r²SCAN": 16.2, "LAK": 17.2, "HSE06": 17.4}, {"member": "cell 2, site 141, Zn 23 (2 O)", "note": "Its form lies over another that a wider search found at its site. Its form is of a sort that in HSE06 is almost never as stable as charge +1, except in Ga-rich films with no In.", "r²SCAN": 44.2, "LAK": 45.0, "HSE06": 45.6}, {"member": "cell 2, site 141, Zn 31 (3 O)", "note": "Its form lies over another that a wider search found at its site. Its form is of a sort that in HSE06 is almost never as stable as charge +1, except in Ga-rich films with no In.", "r²SCAN": 24.8, "LAK": 25.2, "HSE06": 25.1}, {"member": "cell 2, site 141, from a later search, Zn 56 (3 O)", "note": "Its form is shallow in r²SCAN, and may ionise in a larger cell. Its form is of a sort that in HSE06 is almost never as stable as charge +1, except in Ga-rich films with no In.", "r²SCAN": 16.5, "LAK": 18.1, "HSE06": 18.3}, {"member": "cell 3, site 128, from a later search, Zn 65 (3 O)", "note": "Its form is shallow in r²SCAN, and may ionise in a larger cell. Its form is of a sort that in HSE06 is almost never as stable as charge +1, except in Ga-rich films with no In.", "r²SCAN": 13.8, "LAK": 14.7, "HSE06": 14.6}, {"note": "Its form is shallow in r²SCAN, and may ionise in a larger cell. Its form lies over another that a wider search found at its site. Its form is of a sort that in HSE06 is almost never as stable as charge +1, except in Ga-rich films with no In.", "r²SCAN": 14.5, "LAK": 15.2, "HSE06": 15.5}, {"note": "Its form is shallow in r²SCAN, and may ionise in a larger cell. Its form lies over another that a wider search found at its site. Its form is of a sort that in HSE06 is almost never as stable as charge +1, except in Ga-rich films with no In.", "LAK": 41.9, "HSE06": 41.6}, {"note": "Its form is shallow in r²SCAN, and may ionise in a larger cell. Its form is of a sort that in HSE06 is almost never as stable as charge +1, except in Ga-rich films with no In. Its form relaxes to another structure in HSE06.", "r²SCAN": 25.6, "LAK": 26.8, "HSE06": 26.8}, {"member": "cell 3, site 77, Zn 20 (2 O)", "note": "Its form is shallow in r²SCAN, and may ionise in a larger cell. Its form lies over another that a wider search found at its site. Its form is of a sort that in HSE06 is almost never as stable as charge +1, except in Ga-rich films with no In.", "r²SCAN": 41.2, "LAK": 42.4, "HSE06": 42.3}, {"member": "cell 4, site 100, from a later search, Zn 49 (3 O)", "note": "Its form is shallow in r²SCAN, and may ionise in a larger cell. Its form lies over another that a wider search found at its site. Its form is of a sort that in HSE06 is almost never as stable as charge +1, except in Ga-rich films with no In.", "r²SCAN": 23.8, "LAK": 24.7, "HSE06": 25.5}, {"note": "Its form is shallow in r²SCAN, and may ionise in a larger cell. Its form lies over another that a wider search found at its site. Its form is of a sort that in HSE06 is almost never as stable as charge +1, except in Ga-rich films with no In.", "r²SCAN": 37.7, "LAK": 39.1, "HSE06": 39.1}, {"member": "cell 4, site 144, Zn 28 (3 O)", "note": "Its form is shallow in r²SCAN, and may ionise in a larger cell. Its form leaves a lasting rearrangement of the film. Its form is of a sort that in HSE06 is almost never as stable as charge +1, except in Ga-rich films with no In.", "r²SCAN": 24.5, "LAK": 25.3, "HSE06": 25.6}, {"member": "cell 4, site 144, Zn 57 (3 O)", "note": "Its form is shallow in r²SCAN, and may ionise in a larger cell. Its form leaves a lasting rearrangement of the film. Its form is of a sort that in HSE06 is almost never as stable as charge +1, except in Ga-rich films with no In.", "r²SCAN": 21.5, "LAK": 22.9, "HSE06": 23.6}, {"member": "cell 5, site 112, Zn 24 (2 O and 1 H)", "note": "Its form is shallow in r²SCAN, and may ionise in a larger cell. Its form lies over another that a wider search found at its site. Its form is of a sort that in HSE06 is almost never as stable as charge +1, except in Ga-rich films with no In.", "r²SCAN": 26.3, "LAK": 26.3, "HSE06": 26.8}, {"member": "cell 5, site 72, Zn 23 (3 O)", "note": "Its form is shallow in r²SCAN, and may ionise in a larger cell. Its form is of a sort that in HSE06 is almost never as stable as charge +1, except in Ga-rich films with no In.", "r²SCAN": 25.6, "LAK": 25.8, "HSE06": 26.2}, {"member": "cell 6, site 104, Zn 33 (2 O)", "note": "Its form is shallow in r²SCAN, and may ionise in a larger cell. Its form lies over another that a wider search found at its site. Its form is of a sort that in HSE06 is almost never as stable as charge +1, except in Ga-rich films with no In.", "r²SCAN": 40.3, "LAK": 40.9, "HSE06": 41.2}, {"member": "cell 6, site 104, Zn 64 (2 O)", "note": "Its form is shallow in r²SCAN, and may ionise in a larger cell. Its form lies over another that a wider search found at its site. Its form is of a sort that in HSE06 is almost never as stable as charge +1, except in Ga-rich films with no In.", "r²SCAN": 44.5, "LAK": 45.5, "HSE06": 45.7}, {"member": "cell 6, site 146, Zn 23 (2 O and 1 H)", "note": "Its form is shallow in r²SCAN, and may ionise in a larger cell. Its form is of a sort that in HSE06 is almost never as stable as charge +1, except in Ga-rich films with no In.", "r²SCAN": 24.6, "LAK": 25.5, "HSE06": 25.7}, {"member": "cell 6, site 146, Zn 67 (3 O)", "note": "Its form is shallow in r²SCAN, and may ionise in a larger cell. Its form is of a sort that in HSE06 is almost never as stable as charge +1, except in Ga-rich films with no In.", "r²SCAN": 42.0, "LAK": 43.3, "HSE06": 42.8}, {"member": "cell 6, site 74, Zn 45 (3 O)", "note": "Its form is shallow in r²SCAN, and may ionise in a larger cell. Its form is of a sort that in HSE06 is almost never as stable as charge +1, except in Ga-rich films with no In.", "r²SCAN": 23.8, "LAK": 24.3, "HSE06": 24.4}, {"member": "cell 7, site 129, Zn 36 (2 O and 1 H)", "note": "Its form is shallow in r²SCAN, and may ionise in a larger cell. Its form is of a sort that in HSE06 is almost never as stable as charge +1, except in Ga-rich films with no In.", "r²SCAN": 18.2, "LAK": 19.3, "HSE06": 19.1}, {"member": "cell 7, site 129, Zn 57 (4 O)", "note": "Its form is shallow in r²SCAN, and may ionise in a larger cell. Its form is of a sort that in HSE06 is almost never as stable as charge +1, except in Ga-rich films with no In.", "r²SCAN": 21.5, "LAK": 21.4, "HSE06": 21.8}, {"member": "cell 7, site 83, Zn 55 (3 O)", "note": "Its form is shallow in r²SCAN, and may ionise in a larger cell. Its form is of a sort that in HSE06 is almost never as stable as charge +1, except in Ga-rich films with no In.", "r²SCAN": 11.6, "LAK": 11.7, "HSE06": 12.1}]}]}